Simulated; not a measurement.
{"formula": "PuTcPH2", "space_group": "Cmcm", "property": "magnetic ground state among collinear orders", "method": {"name": "r²SCAN", "program": "dft", "known_error": "On compounds of Ce, Yb and the actinides in our tests, it told rightly whether a magnet has a net moment or is an antiferromagnet in 29 of 41, and gave moments to 30 of 43 that have no magnetic order."}, "notes": ["The moments are spins alone, and a site's is that within a sphere whose radius is about 0.4 of its atom's shortest bond.", "The values with spin–orbit coupling rest on a further run, with no atom moved and the spins started along c. All the others leave it out. A small change in an actinide's spin doesn't show that the coupling matters little.", "The polarisation is averaged over about 0.1 eV.", "A partly filled 5f shell has several states in r²SCAN, and a calculation can end in one that is up to 0.1 eV per atom above the lowest, with another gap and another ranking of the magnetic orders. In our tests, r²SCAN's volumes for metals with moments on plutonium ran from 6% too small to 10% too large.", "The moments on plutonium are the spins alone, without the orbital moment, which opposes the spin and is usually as large or larger. The real moments on plutonium, and their order, may be quite different, and in many such metals they vanish. With five 5f electrons plutonium's real moment is about 1 μB at most, and with six it is zero, so a larger spin here doesn't mean a larger real moment.", "DFT can miss strong correlation in the 5f bands of plutonium, so the real states at the Fermi level may be quite different.", "r²SCAN can give a metal moments that are too large, or that the real one lacks, and can choose the wrong order."], "caution": "Some of these results are doubtful; see the notes after them.", "structure": {"cell": {"a": 3.821, "b": 10.458, "c": 5.909}, "sites": [["Pu", "4c", 0, 0.2918, 0.25], ["Tc", "4a", 0, 0, 0], ["P", "4c", 0, 0.575, 0.25], ["H", "8f", 0, 0.1644, 0.563]], "relaxed_in": "r²SCAN", "starting_structure": "a calculated one from the Alexandria database"}, "values": {"magnetic_order": "ferromagnetic", "kind_of_order_is_decided_in_this_method": false, "net_moment_μB_per_formula_unit": 4.8, "magnetisation_T": 0.95, "site_moments_μB": {"Pu": 4.21, "Tc": -0.1, "P": -0.09}, "spin_polarisation_at_fermi_level_percent": 55, "with_spin_orbit": {"sizes_of_spin_moments_μB": {"Pu": 3.98}, "net_spin_moment_μB_per_formula_unit": 4.57}, "without_it_on_the_same_k_points": {"sizes_of_spin_moments_μB": {"Pu": 4.21}, "net_spin_moment_μB_per_formula_unit": 4.79}, "list_of_orders": [{"order": "parallel spins", "energy_meV_per_magnetic_atom": 0}, {"order": "spins opposed in half of the Pu–Pu pairs at 3.63 Å, all at 3.82 Å and all at 5.26 Å", "energy_meV_per_magnetic_atom": 4.7}, {"order": "spins opposed in half of the Pu–Pu pairs at 3.63 Å, none at 3.82 Å and half at 5.26 Å", "energy_meV_per_magnetic_atom": 10.5}, {"order": "spins opposed in 1/4 of the Pu–Pu pairs at 3.63 Å, half at 3.82 Å and all at 5.26 Å", "energy_meV_per_magnetic_atom": 14.3}, {"order": "spins opposed in all of the Pu–Pu pairs at 3.63 Å, none at 3.82 Å and none at 5.26 Å", "energy_meV_per_magnetic_atom": 49}]}, "ground_state": {"method": "r²SCAN", "program": "dft", "energy_above_hull_meV_per_atom": 30}, "notes_on_the_results": {"notes": ["By their coarse meshes of k-points, the list's energies can be several meV off.", "The magnetic order is undecided, since the lowest states are too close to rank with confidence. One of them has opposed spins and no net moment, and the values are for another.", "This is the lowest state found from ten collinear starts. The list's distances and energies, per Pu, are from rougher runs with fewer k-points, on the structure relaxed from parallel spins. With the two compared states relaxed and with the full k-points, the best other state lies 2.4 meV per Pu higher. The list leaves out further states, from +15.3 up.", "Spin–orbit coupling takes the ground state's density of states at the Fermi level from 0.47 to 0.65 per eV per atom. So large a change may come from a sharp peak, and is then unreliable."]}}